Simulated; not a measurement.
{"formula": "La2Pd2Pt6P", "space_group": "Amm2", "property": "orbital make-up of the electronic states", "method": {"name": "r²SCAN, with Löwdin's projections of the states", "program": "our DFT code", "known_error": "In our tests on 61 crystals, our DFT code and VASP agreed within 0.05 eV on a centre and 1 point on a share nine times in ten, but another choice of orbitals often changes a share by 10 to 60% of itself, and typically moves a centre by 0.1 eV, or by 0.3 for an early metal's d and 0.7 for a metal's p."}, "notes": ["Our DFT code projects the states on free atoms' orbitals, made orthogonal by Löwdin's method, and our own script averages over energy, so counts and shares are approximate.", "A shell's centre is the mean energy of the middle 80% of its filled states, over all its element's atoms, and its marks are the means around their 10% and 90% points. Its count includes its share of the bonds, so a formally empty shell has one too.", "Energies are from the Fermi level, and states are counted down to −12 eV, or −17 for La 5d and P 3p. A shell may have gaps between its marks, so its centre is a mean and needn't be a level. Weight in a distant band can pull a mark far out, and the centre too.", "Densities of states are of both spins, and are converged to about 5%, except beside narrow peaks and in dips. Those at the Fermi level are averaged over about 0.1 eV, so beside a steep edge they take in its tail.", "The rest of the states lies in shells that aren't named, such as most elements' outer s, or in no orbital, as between the atoms. Most metals' empty p shells aren't projected on, so their neighbours' counts and shares take in part of that weight.", "The d shell of La is wide enough to take in part of the neighbours' states, so its weight in the filled states and at the Fermi level can be too high.", "The f shell of La is empty in the free atom, so its count is mixed in from other states, and its weight in the filled states and at the Fermi level depends much on the projection.", "These states are calculated without spin–orbit coupling, which would split Pt 5d."], "structure": {"cell": {"a": 4.294, "b": 17.638, "c": 5.411}, "sites": [["La", "4d", 0, 0.125, 0], ["Pd", "4e", 0.5, 0.11, 0.4969], ["Pt", "2a", 0, 0, 0.4827], ["Pt", "2b", 0.5, 0, 0.8634], ["Pt", "4d", 0, 0.2019, 0.5013], ["Pt", "4e", 0.5, 0.2477, 0.757], ["P", "2b", 0.5, 0, 0.2768]], "relaxed_in": "r²SCAN", "starting_structure": "a calculated one, made by putting other elements into a structure from the Materials Project or the Crystallography Open Database and relaxing it with the learned potential PET-OMat"}, "values": {"filled_shells": {"La 5d": {"electrons_per_atom": 2.0, "centre_eV": -3.36, "lower_mark_eV": -6.2, "upper_mark_eV": -0.9}, "La 4f": {"electrons_per_atom": 0.2, "centre_eV": -2.36, "lower_mark_eV": -4.9, "upper_mark_eV": -0.6}, "Pd 4d": {"electrons_per_atom": 9.2, "centre_eV": -3.39, "lower_mark_eV": -5.5, "upper_mark_eV": -1.5}, "Pt 5d": {"electrons_per_atom": 8.9, "centre_eV": -3.36, "lower_mark_eV": -5.6, "upper_mark_eV": -1.3}, "P 3p": {"electrons_per_atom": 3.5, "centre_eV": -5.36, "lower_mark_eV": -7.3, "upper_mark_eV": -1.3}}, "states_at_the_fermi_level_per_eV_per_atom": 0.42, "mean_states_per_eV_per_atom_in_ranges_from_the_fermi_level": {"−1.5 to 0 eV": 0.65, "−0.3 to 0 eV": 0.44, "0 to 0.3 eV": 0.41, "0 to 1.5 eV": 0.44}, "shares_at_the_fermi_level_percent": {"Pt 5d": 46, "Pd 4d": 14, "La 5d": 12, "P 3p": 6, "La 4f": 2, "the rest": 20}, "states_at_the_fermi_level_per_eV_per_atom_of_its_element": {"La 5d": 0.27, "La 4f": 0.044, "Pd 4d": 0.33, "Pt 5d": 0.35, "P 3p": 0.3}}, "ground_state": {"method": "r²SCAN", "program": "our DFT code", "energy_above_hull_meV_per_atom": 0, "magnetic_order": "none"}, "notes_on_the_results": {"notes": ["Within 1.5 eV of the Fermi level the density of states, per eV and atom and averaged over about 0.1 eV, is highest (1.08) at the lower end of that range. Within 1.5 eV of the Fermi level it is lowest (0.39) at +0.45 eV."]}, "run_times": {"this_property": ["Our DFT code, r²SCAN single point with density of states (11 atoms, 392 k-points, 2,535-point k-mesh for the density of states): 78 s on 16 vCPUs (AMD EPYC)."]}}